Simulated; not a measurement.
{"formula": "CuCrHfS4", "space_group": "Imma", "property": "lattice thermal conductivity", "of": {"temperature_K": 600}, "method": {"name": "the phonons' Boltzmann equation with three-phonon, four-phonon and isotope scattering but none by spins, and wave-like tunnelling between branches, on forces from r²SCAN", "program": "The DFT code, phono3py 4.13 and FourPhonon 1.3, with our own scripts for the force constants", "known_error": "In our test of r²SCAN near 300 K on 7 crystals with such strongly damped phonons, it was typically a factor of 1.4 from the measured value, and mostly too low. None of those was a metal or a magnet, or held hydrogen."}, "notes": ["The crystal is taken as perfectly ordered, and any mixing of its elements on one kind of site, as in a solid solution, would usually lower the conductivity, and greatly if their masses differ widely.", "The conductivity is a mean over directions, for the perfect lattice as it is at 0 K, whether or not that survives to this temperature.", "The forces are those of the antiferromagnetic state that was calculated, at 0 K. Heat that the spins carry is left out, and so is their scattering of phonons. That scattering would lower the lattice's part, above all where the spins are disordered. In our test at 300 K, MnF₂, MnO and MnTe, and NiO and Fe₂O₃ with a U, came out at 0.7 to 1.4 times their measured conductivities, but Cr₂O₃ at 3.4 times.", "The strongest bonds set the cubic forces' share, which says little of a loosely held atom.", "The carriers' medians are weighted by the heat that each mode carries, and that of the free path needn't be the product of the other two. These medians follow whichever modes still carry the heat, so more scattering can raise them.", "Branches are counted from the lowest at each wavevector.", "The phonons' mesh has 490 wavevectors, and a listed mode's share of the heat is that of all its equivalent wavevectors together. The modes nearest Γ also stand for the longer waves that the mesh misses, so their shares, and those of the lowest frequencies, depend on the mesh.", "Tunnelling between branches is in the conductivity, and is left out of the shares of the heat and of the medians.", "An element's sites are numbered in the order in which the structure lists them.", "The heat capacity and the diffusivity too are the vibrations' alone.", "Wavevectors q are in the reciprocal axes of the conventional cell.", "The values leave out spin–orbit coupling.", "The remaining notes are on the crystal's structure and ground state.", "r²SCAN can choose the wrong magnetic order, or give one to a crystal that really has none."], "caution": "Some of these results are doubtful; see the notes after them.", "structure": {"cell": {"a": 7.184, "b": 7.208, "c": 10.077}, "sites": [["Cu", "4e", 0, 0.25, 0.6302], ["Cr", "4c", 0.25, 0.25, 0.25], ["Hf", "4a", 0, 0, 0], ["S", "8h", 0, 0.0201, 0.2507], ["S", "8i", 0.2473, 0.25, 0.0075]], "relaxed_in": "r²SCAN", "starting_structure": "a calculated one from the Materials Project"}, "values": {"conductivity_W_per_m_K": 3.2, "conductivity_by_axis_W_per_m_K": {"a": 3.4, "b": 3.6, "c": 2.8}, "isotopically_pure_conductivity_W_per_m_K": 3.2, "conductivity_in_100_nm_grains_W_per_m_K": 2.0, "conductivity_by_axis_within_one_100_nm_grain_W_per_m_K": {"a": 2.2, "b": 2.3, "c": 1.5}, "frequency_below_which_heat_is_carried_in_100_nm_grains_cm-1": {"50%": 50, "90%": 181}, "percent_of_heat_by_the_lowest_three_branches_in_100_nm_grains": 65, "lattice_thermal_diffusivity_mm2_per_s": 1.5, "isochoric_heat_capacity_MJ_per_m3_K": 2.16, "heat_carriers": {"median_free_path_nm": 59, "median_speed_km_per_s": 2.5, "median_lifetime_ps": 22, "percent_of_heat_capacity_that_carries_half_the_heat": 0.35}, "frequency_below_which_heat_is_carried_cm-1": {"50%": 38, "90%": 129}, "percent_of_heat_by_frequency_cm-1": {"0 to 20": 16, "20 to 40": 40, "40 to 60": 21, "60 to 80": 6, "80 to 100": 5, "100 to 120": 2, "120 to 140": 2, "140 to 160": 2, "160 to 180": 0, "180 to 200": 2, "over 200": 4}, "percent_of_heat_by_branch": {"1": 28, "2": 33, "3": 18, "4": 1, "5": 5, "6": 2, "7 to 42": 13}, "modes_that_carry_the_most_heat": [{"branch": 3, "at": "q = (1/7, 0, 0)", "equivalent_wavevectors": 2, "frequency_cm-1": 34, "speed_km_per_s": 4.9, "lifetime_ps": 42, "percent_of_heat": 4.0}, {"branch": 2, "at": "q = (0, 0, 1/5)", "equivalent_wavevectors": 2, "frequency_cm-1": 20, "speed_km_per_s": 2.8, "lifetime_ps": 110, "percent_of_heat": 3.3}, {"branch": 3, "at": "q = (0, 0, 1/5)", "equivalent_wavevectors": 2, "frequency_cm-1": 32, "speed_km_per_s": 4.7, "lifetime_ps": 37, "percent_of_heat": 3.1}, {"branch": 2, "at": "q = (0, 1/7, 0)", "equivalent_wavevectors": 2, "frequency_cm-1": 19, "speed_km_per_s": 2.8, "lifetime_ps": 100, "percent_of_heat": 3.1}, {"branch": 3, "at": "q = (0, 1/7, 0)", "equivalent_wavevectors": 2, "frequency_cm-1": 36, "speed_km_per_s": 5.2, "lifetime_ps": 29, "percent_of_heat": 3.1}, {"branch": 2, "at": "q = (1/7, 1/7, 0)", "equivalent_wavevectors": 4, "frequency_cm-1": 28, "speed_km_per_s": 2.8, "lifetime_ps": 59, "percent_of_heat": 3.0}, {"branch": 2, "at": "q = (1/7, 1/7, 1/5)", "equivalent_wavevectors": 8, "frequency_cm-1": 34, "speed_km_per_s": 2.7, "lifetime_ps": 34, "percent_of_heat": 3.0}, {"branch": 1, "at": "q = (0, 0, 1/5)", "equivalent_wavevectors": 2, "frequency_cm-1": 18, "speed_km_per_s": 2.6, "lifetime_ps": 120, "percent_of_heat": 3.0}], "heat_capacity_weighted_anharmonic_linewidth_percent_of_frequency": 4.1, "cubic_forces_at_classical_thermal_displacements_percent_of_harmonic": 26, "four_phonon_percent_of_heat_carrying_phonons_scattering": 14, "tunnelling_percent_of_conductivity": 7}, "ground_state": {"method": "r²SCAN", "program": "dft", "energy_above_hull_meV_per_atom": 0, "magnetic_order": "antiferromagnetic"}, "notes_on_the_results": {"notes": ["The force constants were fitted to the forces in 50 randomly displaced supercells, without the long-range forces of Born charges, which couldn't be calculated.", "The conductivity would be 15% higher without four-phonon scattering, and unchanged in the relaxation-time approximation.", "Our own correction for the longest sound waves, which phono3py's mesh samples poorly, gives 18% of the conductivity.", "The grains' walls are taken to scatter every phonon. The conductivity in grains includes 0.23 W/(m K) of tunnelling, which was calculated again with the walls' scattering added to the modes' widths. The values by axis within one grain include tunnelling.", "Tunnelling isn't calculated again for the mean values without four-phonon scattering and with one isotope of each element, but is held at 0.23 W/(m K).", "By the fitted force constants, the lowest optical mode at Γ is 61 cm⁻¹, moving the atoms mostly along a, with 92% of its kinetic energy on Hf; and the lowest mode of the waves that double the cell, at q = (1/2, 0, 1/2), is 42 cm⁻¹, moving the atoms mostly along b, with 80% of its kinetic energy on Hf and 17% on S (15% on S2). A mode can be low because its atoms are heavy, so these shares needn't show which atom is held most loosely.", "At 600 K its phonons are strongly damped. Heat then also shifts their frequencies, which is left out, and can change the value by a third or more.", "A separate calculation of its harmonic spectrum, by frozen waves, found no imaginary mode at its own wavevectors.", "The remaining notes are on the crystal's structure and ground state.", "The crystal's relaxation began in space group Ima2 with 14 atoms in the primitive cell, and ended within 0.03 Å of the higher symmetry of space group Imma.", "Without a U, the gap in r²SCAN of a compound with moments on an open d shell can be several times too narrow."]}, "run_times": {"this_property": ["Drawing of randomly displaced supercells: 3 s on 4 vCPUs (AMD EPYC).", "r²SCAN single point, 54 runs (spin-polarised): from 68 s (84 atoms, 12 k-points) to 12 min (140 atoms, 12 k-points) on 16 vCPUs, summing to 4.7 h.", "PBEsol+U single point, 6 runs (28 atoms, 24 k-points, spin-polarised): 37 to 54 s each on 4 vCPUs (Intel Xeon), summing to 4.5 min.", "PBEsol+U single point, 2 runs (28 atoms, spin-polarised): 31 s (72 k-points) and 44 s (128 k-points) on 16 vCPUs (Intel Xeon).", "PBEsol+U search for the lowest filling of the orbitals (28 atoms, 4 k-points, spin-polarised, light settings): 20 s on 4 vCPUs (Intel Xeon).", "PBEsol+U relaxation (28 atoms, 36 k-points, spin-polarised, 5 steps): 23 s on 16 vCPUs (AMD EPYC).", "PBEsol+U single point with band energies, 3 runs (28 atoms, 72 k-points, spin-polarised): from 28 s (bands at 4 k-points) to 2.4 min (bands at 70 k-points) on 16 vCPUs, summing to 3.4 min.", "phono3py and FourPhonon, phonon Boltzmann transport with three-phonon scattering and randomly sampled four-phonon processes, after a fit of force constants to given forces (14 atoms, 490 three-phonon q-points): 3.4 min on 16 vCPUs (AMD EPYC).", "Together these used 78 vCPU-hours."]}}